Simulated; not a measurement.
{"formula": "RbTlSnI4", "space_group": "I4mm", "property": "band gap", "method": {"name": "HSE06, without phonons or spin–orbit coupling, but for the values that name the coupling", "program": "dft", "known_error": "In our tests on ten halides of Tl or Pb, HSE06 without spin–orbit coupling missed the measured gap by 0.3 eV on average, either way."}, "notes": ["The change that spin–orbit coupling makes to the gap is from HSE06 made self-consistent with it.", "If this is a halide perovskite, its gap with the coupling is far too narrow: in our tests by 0.5 eV with germanium, and in static cubic cells by 1.1 to 2.1 with tin and 1.5 with lead.", "Coordinates of k are in the reciprocal axes of the conventional cell."], "structure": {"cell": {"a": 6.074, "c": 17.765}, "sites": [["Rb", "2a", 0, 0, 0], ["Tl", "2a", 0, 0, 0.2678], ["Sn", "2a", 0, 0, 0.6332], ["I", "2a", 0, 0, 0.4501], ["I", "2a", 0, 0, 0.8027], ["I", "4b", 0, 0.5, 0.133]], "relaxed_in": "r²SCAN+rVV10", "starting_structure": "a calculated one from the Alexandria database"}, "values": {"band_gap_eV": 1.13, "gap_type": "direct", "valence_top_at": "zone-boundary point k = (0.5, 0.5, 0)", "conduction_bottom_at": "zone-boundary point k = (0.5, 0.5, 0)", "least_direct_gap_eV": 1.13, "band_gap_with_spin_orbit_eV": 0.91, "least_direct_gap_with_spin_orbit_eV": 0.91}, "ground_state": {"method": "r²SCAN+rVV10", "program": "dft", "energy_above_hull_meV_per_atom": 94, "band_gap_eV": 0.9, "band_gap_with_spin_orbit_eV": 0.7, "magnetic_order": "none"}, "notes_on_the_results": {"notes": ["The valence bands are as high at the zone-boundary point k = (0.5, 0.5, 0.5), to within 0.01 eV."]}, "run_times": {"this_property": ["HSE06 single point with band energies, 2 runs (7 atoms): 19 s (16 k-points, bands at 2 k-points) and 54 s (75 k-points, bands at 3 k-points) on 16 vCPUs (Intel Xeon).", "HSE06+SOC single point with band energies (7 atoms, 16 k-points, bands at 2 k-points): 2.7 min on 16 vCPUs (Intel Xeon).", "Together these used 62 vCPU-minutes."]}}